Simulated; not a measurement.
{"formula": "V2RhIr", "space_group": "P4/mmm", "property": "relaxed structure and formation energy", "method": {"name": "r²SCAN", "program": "dft", "known_error": "On magnetic metals in our tests, it missed measured formation enthalpies by 0.08 eV per atom and volumes by 2% on average. Its competing phases and elements may have used any of our builds. Put on one zero, their energies agreed within 0.13 meV per atom in nine of ten, but about one magnetic run in fifty ended in another state."}, "notes": ["A learned potential took the relaxation's first steps, and DFT finished it. No distortion of lower symmetry was looked for, except any that an order of spins or orbitals brings, so the crystal may be unstable against one.", "The values with spin–orbit coupling rest on a further run, with no atom moved and the spins started along c. All the others leave it out.", "The hull is built from a list of measured and predicted phases of these elements, in the same method. Most of those were relaxed by a learned potential and then loosely by DFT, which in a few left the potential's cell as it was.", "In our tests the cohesive energies of 22 transition metals missed by 0.4 eV per atom on average, and a compound carries its elements' errors in proportion.", "The states at the Fermi level are averaged over about 0.1 eV.", "The formation energy is relative to bcc V, fcc Rh and fcc Ir.", "Our list of phases has no other structure of this formula, so none was compared."], "caution": "Some of these results are doubtful; see the notes after them.", "values": {"formation_energy_eV_per_atom": -0.49, "energy_above_hull_meV_per_atom": 41, "cohesive_energy_eV_per_atom": 5.97, "band_gap_eV": 0.0, "states_at_fermi_level_per_eV_per_atom": 0.82, "unenhanced_sommerfeld_coefficient_mJ_per_K2_per_mol_of_atoms": 1.94, "density_g_per_cm3": 12.14, "volume_Å3_per_atom": 13.58, "magnetic_order": "antiferromagnetic", "kind_of_order_is_decided_in_this_method": true, "net_moment_μB_per_formula_unit": 0.0, "formation_energy_with_spin_orbit_eV_per_atom": -0.489, "band_gap_with_spin_orbit_eV": 0.0, "states_at_fermi_level_with_spin_orbit_per_eV_per_atom": 0.83, "dimensions_of_bonding": 3, "is_polar": false, "nearest_neighbours_Å": {"V–Ir": 2.65, "V–Rh": 2.65}, "neighbours": {"V": "4 Rh at 2.65 Å, 4 Ir at 2.65 Å and 4 V at 2.74 Å [cuboctahedron]", "Rh": "8 V at 2.65 Å and 4 Ir at 2.74 Å [cuboctahedron]", "Ir": "8 V at 2.65 Å and 4 Rh at 2.74 Å [cuboctahedron]"}, "shortest_distances_of_other_pairs_Å": {"Rh–Rh": 3.62, "Ir–Ir": 3.62}, "lowest_mixture_of_other_formulas": [{"formula": "V3Ir", "space_group": "Pm-3n", "share_of_atoms": 0.333, "formation_energy_eV_per_atom": -0.563, "structure_is_from": "the Materials Project"}, {"formula": "VIr", "space_group": "Cmmm", "share_of_atoms": 0.333, "formation_energy_eV_per_atom": -0.605, "structure_is_from": "the Materials Project"}, {"formula": "VRh3", "space_group": "P6_3/mmc", "share_of_atoms": 0.333, "formation_energy_eV_per_atom": -0.424, "structure_is_from": "the Materials Project"}], "energy_above_that_mixture_meV_per_atom": 41}, "structure": {"cell": {"a": 3.872, "c": 3.623}, "sites": [["V", "2e", 0, 0.5, 0.5], ["Rh", "1a", 0, 0, 0], ["Ir", "1c", 0.5, 0.5, 0]], "relaxed_in": "r²SCAN", "before_relaxation": {"source": "a calculated one from the Alexandria database", "space_group": "P4/mmm", "cell": {"a": 3.881, "c": 3.674}, "sites": [["V", "2e", 0, 0.5, 0.5], ["Rh", "1a", 0, 0, 0], ["Ir", "1c", 0.5, 0.5, 0]]}}, "notes_on_the_results": {"notes": ["The VRh₃ in the mixture lies 9 meV per atom below a measured form, which is in space group Pm-3m (COD 1523066).", "DFT often gives a metal weak moments that the real one lacks, so this one's may not be real.", "In its magnetic order, a distortion strains the crystal by up to 0.3%, which is averaged out in the structure that is given."]}, "run_times": {"relaxation_and_ground_state": ["The learned potential PET-OMat, first guess at the structure, which DFT may not use (4 atoms): 7 s on 4 vCPUs (AMD EPYC).", "r²SCAN single point, 11 runs: from 6 s (4 atoms, 784 k-points, light settings) to 33 s (8 atoms, 400 k-points, spin-polarised, light settings) on 4 vCPUs (Intel Xeon), summing to 2.7 min.", "r²SCAN single point, 2 runs (16 atoms, spin-polarised): 11 s (216 k-points, light settings) and 69 s (936 k-points) on 16 vCPUs.", "r²SCAN relaxation, 4 runs (4 atoms, 686 k-points, spin-polarised, 5 steps): 18 to 29 s each on 4 vCPUs (Intel Xeon), summing to 93 s.", "r²SCAN relaxation, 5 runs: from 7 s (4 atoms, 3,744 k-points, 4 steps) to 2.0 min (16 atoms, 936 k-points, spin-polarised, 4 steps) on 16 vCPUs, summing to 3.5 min.", "r²SCAN single point with band energies (16 atoms, 936 k-points, bands at 202 k-points, spin-polarised): 49 s on 16 vCPUs (AMD EPYC).", "r²SCAN single point with density of states (16 atoms, 96 k-points, 768-point k-mesh for the density of states, spin-polarised): 59 s on 16 vCPUs (Intel Xeon).", "r²SCAN+SOC single point with density of states (16 atoms, 96 k-points, 768-point k-mesh for the density of states): 2.6 min on 16 vCPUs (Intel Xeon).", "Together these used 2.8 vCPU-hours."]}}